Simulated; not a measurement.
{"formula": "ZnCrF6", "space_group": "R-3", "property": "electric field gradients and quadrupole couplings", "method": {"name": "r²SCAN+U (U = 1 eV on Cr)", "program": "dft", "known_error": "In our tests on 74 crystals, none a known magnet or with a U, 83 quadrupole couplings lay typically 10% from the measured ones, but small ones can be far off, and in four salts with nearly degenerate d orbitals Fe's Mössbauer splittings were mostly 1.6 to 3 times too large."}, "notes": ["The gradients are for atoms at rest. Vzz is the tensor's principal value of largest size. A coupling is the size of eQVzz/h, for the isotope's tabulated quadrupole moment Q (Stone, IAEA, INDC(NDS)-0833, 2021).", "The gradients are those of the magnetic state, whose order, uneven filling of the orbitals or slight distortion can give a site a gradient or an asymmetry that the structure's symmetry forbids. Where it makes a site's atoms differ, the largest is given. An NQR line leaves out the hyperfine field of that order, which would split it.", "The remaining notes are on the crystal's structure and ground state.", "In our tests on five chlorides and bromides, the gap in r²SCAN with a U was up to 1.5 eV too narrow. We have tested no fluoride, whose gap may be several eV too narrow.", "r²SCAN+U can choose the wrong magnetic order, or give one to a crystal that really has none."], "caution": "The crystal's structure or ground state is in some doubt; see the notes after the results.", "values": {"sites": {"Zn": {"Vzz_1e21_V_per_m2": -0.49, "asymmetry": 0.0, "Vzz_axis": "along c", "isotope": "67Zn", "quadrupole_coupling_size_MHz": 1.44, "highest_NQR_line_MHz": 0.432}, "Cr": {"Vzz_1e21_V_per_m2": 10.5, "asymmetry": 0.0, "isotope": "53Cr", "quadrupole_coupling_size_MHz": 38.0, "highest_NQR_line_MHz": 19.0}, "F": {"Vzz_1e21_V_per_m2": 12.4, "asymmetry": 0.14}}}, "structure": {"cell": {"a": 4.98, "c": 13.337}, "sites": [["Zn", "3a", 0, 0, 0], ["Cr", "3b", 0, 0, 0.5], ["F", "18f", 0.0198, 0.3843, 0.2462]], "relaxed_in": "r²SCAN+U (U = 1 eV on Cr)", "starting_structure": "a calculated one from the Materials Project"}, "ground_state": {"method": "r²SCAN+U", "program": "dft", "energy_above_hull_meV_per_atom": 0, "magnetic_order": "ferromagnetic"}, "notes_on_the_results": {"notes": ["The remaining notes are on the crystal's structure and ground state.", "The electrons with a U may settle in several states, and this is the lowest that a search found in this cell."]}, "run_times": {"this_property": ["r²SCAN+U single point with electric field gradients (8 atoms, 8×8×8 k-mesh, spin-polarised): 27 s on 4 vCPUs (AMD EPYC)."]}}